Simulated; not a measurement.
{"formula": "La4AgSe2S", "space_group": "P2/m", "property": "Bader charges", "method": {"name": "r²SCAN+rVV10, with Bader's analysis of the density", "program": "our DFT code", "known_error": "In our tests on over 100 crystals, our DFT code's and VASP's mean charges of an element differed by 0.01 e in the median, and by about 0.3 e at most, in perchlorates, where our DFT code's match a calculation with all the electrons."}, "notes": ["Sites are numbered by element in the order of the structure's list, and are given only where an element's atoms differ by 0.05 e or more.", "A Bader charge is not an oxidation state: in a salt it's usually smaller, and in an alloy it also counts how the atoms share the space.", "Our own script averages the atoms' charges, and gives any maximum of the density on a bond between two like atoms of a non-metal or metalloid to those atoms.", "Electrons between the atoms, as in an electride, count as an atom's unless the density has a maximum there."], "structure": {"cell": {"a": 7.482, "b": 4.268, "c": 7.463, "beta": 109.72}, "sites": [["Ag", "1a", 0, 0, 0], ["La", "2m", 0.2457, 0, 0.7367], ["La", "2n", 0.2508, 0.5, 0.2578], ["Se", "1e", 0.5, 0.5, 0], ["Se", "1g", 0.5, 0, 0.5], ["S", "1f", 0, 0.5, 0.5]], "relaxed_in": "r²SCAN+rVV10", "starting_structure": "a calculated one from the Alexandria database"}, "values": {"mean_charges_e": {"Ag": -1.53, "La": 1.52, "Se": -1.49, "S": -1.57}, "charges_of_unlike_sites_e": {"La1": 1.57, "La2": 1.48}, "mean_basin_volumes_Å3": {"Ag": 34.7, "La": 23.8, "Se": 32.6, "S": 29.3}}, "ground_state": {"method": "r²SCAN+rVV10", "program": "our DFT code", "energy_above_hull_meV_per_atom": 67, "magnetic_order": "none"}, "run_times": {"this_property": ["Our DFT code, r²SCAN+rVV10 single point with Bader charges (8 atoms, 384 k-points): 19 s on 16 vCPUs (AMD EPYC)."]}}